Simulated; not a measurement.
{"formula": "C12H18O2S", "space_group": "C2", "property": "spin–orbit splittings at the band edges", "method": {"name": "r²SCAN with spin–orbit coupling", "program": "dft", "known_error": "In our tests on 11 semiconductors with no atom heavier than tellurium, r²SCAN's split-off energies were typically 5% under the measured ones (in Carrier and Wei, arXiv:cond-mat/0403409), while its gaps are usually too narrow, and its spin splittings have had only one test against measurement (Sakano et al., arXiv:1205.3005)."}, "notes": ["The bands, and so the gap, were made self-consistent with spin–orbit coupling, with no atom moved.", "Coordinates of k are in the reciprocal axes of the conventional cell.", "The remaining notes are on the crystal's structure and ground state.", "In a crystal of molecules, the gap in r²SCAN+rVV10 was typically 35 to 45% narrower than by G₀W₀ in our tests."], "values": {"r²SCAN_gap_without_the_coupling_eV": 3.61, "r²SCAN_gap_with_the_coupling_eV": 3.61, "valence_top_at": "zone-boundary point k = (0, 0, 0.5)", "conduction_bottom_at": "Γ", "valence_spin_splitting_meV": 0, "valence_spin_splitting_coefficient_α_eV_Å": "under 0.05", "conduction_spin_splitting_meV": 0, "conduction_spin_splitting_coefficient_α_eV_Å": "under 0.05"}, "structure": {"cell": {"a": 22.998, "b": 5.913, "c": 9.489, "beta": 114.83}, "sites": [["C", "4c", 0.0082, 0, 0.2771], ["C", "4c", 0.0265, 0.5947, 0.2376], ["C", "4c", 0.0583, 0.8131, 0.3193], ["C", "4c", 0.1068, 0.3847, 0.628], ["C", "4c", 0.1139, 0.8788, 0.2777], ["C", "4c", 0.1377, 0.4745, 0.7905], ["C", "4c", 0.1377, 0.3453, 0.914], ["C", "4c", 0.1663, 0.6881, 0.822], ["C", "4c", 0.1649, 0.4251, 0.0653], ["C", "4c", 0.169, 0.7112, 0.3504], ["C", "4c", 0.1934, 0.7714, 0.973], ["C", "4c", 0.1921, 0.6403, 0.0934], ["H", "4c", -0.01, 0.541, 0.2754], ["H", "4c", 0.0088, 0.0457, 0.8457], ["H", "4c", 0.002, 0.6231, 0.1123], ["H", "4c", 0.033, 0.9412, 0.7039], ["H", "4c", 0.027, 0.1522, 0.3454], ["H", "4c", 0.0574, 0.4457, 0.5687], ["H", "4c", 0.0599, 0.4546, 0.2575], ["H", "4c", 0.0785, 0.7878, 0.4457], ["H", "4c", 0.1054, 0.2004, 0.6267], ["H", "4c", 0.0958, 0.8741, 0.1504], ["H", "4c", 0.1162, 0.1784, 0.8906], ["H", "4c", 0.1321, 0.4394, 0.5593], ["H", "4c", 0.1539, 0.5348, 0.3281], ["H", "4c", 0.1647, 0.1025, 0.4335], ["H", "4c", 0.169, 0.7894, 0.7295], ["H", "4c", 0.1654, 0.3195, 0.1595], ["H", "4c", 0.1934, 0.7394, 0.4758], ["H", "4c", 0.2165, 0.9358, -0.0023], ["O", "4c", 0.1358, 0.1034, 0.3222], ["O", "4c", 0.2194, 0.0648, 0.6241], ["S", "4c", 0.2324, 0.7456, 0.2865]], "relaxed_in": "r²SCAN+rVV10", "starting_structure": "a measured one from the Crystallography Open Database"}, "ground_state": {"method": "r²SCAN+rVV10", "program": "dft", "energy_above_hull_meV_per_atom": 137, "magnetic_order": "none"}, "notes_on_the_results": {"notes": ["Without the coupling, neither edge is a threefold level that lies clear of the other bands, so no split-off energy is given.", "Spins at the valence edge: the band's two branches lie within 1 meV of each other. Near the zone-boundary point k = (0, 0, 0.5) they have no splitting that is linear in k, or one with a coefficient under 0.05 eV Å.", "Spins at the conduction edge: the band's two branches lie within 1 meV of each other. Near Γ they have no splitting that is linear in k, or one with a coefficient under 0.05 eV Å.", "The remaining notes are on the crystal's structure and ground state.", "Its volume ends 6% smaller than in the measured structure from which it began. The calculation leaves out thermal and zero-point expansion."]}, "run_times": {"this_property": ["r²SCAN single point, 2 runs (66 atoms): 9 s (16 k-points) and 37 s (64 k-points) on 16 vCPUs (Intel Xeon).", "r²SCAN single point with band energies, 2 runs (66 atoms, 16 k-points): 29 s (bands at 27 k-points) and 31 s (bands at 48 k-points) on 16 vCPUs (Intel Xeon).", "r²SCAN+SOC single point with band energies (66 atoms, 16 k-points, with a search for the band edges over many further k-points): 2.2 min on 16 vCPUs (Intel Xeon).", "Together these used 63 vCPU-minutes."]}}